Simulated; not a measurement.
{"formula": "Rb2LiNd(BO3)2", "space_group": "Pbcm", "property": "effective masses", "method": {"name": "r²SCAN without spin–orbit coupling or phonons, as the bare bands' conductivity masses, averaged over each edge's carriers at 300 K", "program": "Our DFT code and BoltzTraP2 26.3.1"}, "notes": ["A carrier's mass is the harmonic mean over directions.", "The distance to the next band is the least at one k-point, among the states within 0.1 eV of the edge.", "Real 4f levels, which are left out, can lie within the gap, and then take the place of a band edge.", "The remaining notes are on the crystal's structure and ground state.", "Nd is calculated as trivalent, with its 4f electrons held in the core, so their moment and levels are left out. Its PAW file is pslibrary's, regenerated with an added f projector that was set by agreement with VASP.", "The gap in r²SCAN is usually too narrow, but the 4f levels that are left out, above all Pr's and Tb's, can really lie inside a wide gap, and make the real one narrower still."], "caution": "Some of these results are doubtful; see the notes after them.", "structure": {"cell": {"a": 7.103, "b": 9.709, "c": 10.134}, "sites": [["Rb", "8e", 0.2205, 0.0841, 0.0563], ["Li", "4d", 0.0485, 0.3489, 0.25], ["Nd", "4d", 0.3623, 0.7368, 0.25], ["B", "4c", 0.8084, 0.25, 0], ["B", "4d", 0.3397, 0.439, 0.25], ["O", "4c", 0.6118, 0.25, 0], ["O", "4d", 0.1852, 0.5243, 0.25], ["O", "4d", 0.3124, 0.2978, 0.25], ["O", "4d", 0.4811, 0.9942, 0.25], ["O", "8e", 0.1006, 0.6952, 0.6069]], "relaxed_in": "r²SCAN", "starting_structure": "a measured one from the Crystallography Open Database"}, "values": {"electron_mass_mₑ": 0.51, "electron_masses_by_direction_mₑ": {"along c": 0.46, "along a": 0.55, "along b": 0.55}, "electron_density_of_states_mass_mₑ": 0.51, "effective_density_of_conduction_states_at_300_K_per_cm3": 9.1e+18, "conduction_bottom_at": "Γ", "distance_to_the_next_conduction_band_eV": 0.48, "hole_mass_mₑ": 6.9, "hole_masses_by_direction_mₑ": {"along a": 3.3, "along b": 10, "along c": 24}, "hole_density_of_states_mass_mₑ": 8.5, "effective_density_of_valence_states_at_300_K_per_cm3": 6.2e+20, "valence_top_at": "Γ", "distance_to_the_next_valence_band_eV": 0.0}, "ground_state": {"method": "r²SCAN", "program": "our DFT code", "energy_above_hull_meV_per_atom": 0, "magnetic_order_without_4f_moments": "none"}, "notes_on_the_results": {"on_the_method": {"known_error": "We have no test on bands as narrow as its holes', whose masses depend strongly on the functional, and whose real carriers often hop as small polarons."}}, "run_times": {"this_property": ["Our DFT code, r²SCAN single point with band energies, 6 runs (48 atoms, 16 k-points): from 23 s (bands at 20 k-points) to 2.5 min (bands at 320 k-points) on 16 vCPUs (AMD EPYC), summing to 6.9 min.", "Our DFT code, r²SCAN single point with band energies (48 atoms, 16 k-points, bands at 1 k-point): 41 s on 4 vCPUs (AMD EPYC).", "BoltzTraP2, band interpolation and Boltzmann transport (48 atoms, 9 bands, 262 irreducible k-points): 10 s on 4 vCPUs (AMD EPYC).", "Together these used 1.9 vCPU-hours."]}}